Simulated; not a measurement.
{"formula": "Pa3Ni4Si4", "space_group": "Immm", "property": "relaxed structure and formation energy", "method": {"name": "r²SCAN", "program": "dft", "known_error": "On compounds of Pa to Cm in our tests, with or without rVV10, it missed over 50 measured formation enthalpies by 0.07 to 0.08 eV per atom and 147 volumes by 2.2% on average. Its competing phases and elements may have used any of our builds. Put on one zero, their energies agreed within 0.13 meV per atom in nine of ten, but about one magnetic run in fifty ended in another state."}, "notes": ["A learned potential took the relaxation's first steps, and DFT finished it. No distortion of lower symmetry was looked for, except any that an order of spins or orbitals brings, so the crystal may be unstable against one.", "The values with spin–orbit coupling rest on a further run, with no atom moved. All the others leave it out. With Pa to Cm we haven't tested the coupling's effect on the formation energy against measurement, and it can differ much between functionals and between programs.", "The hull is built from a list of measured and predicted phases of these elements, in the same method. Most of those were relaxed by a learned potential and then loosely by DFT, which in a few left the potential's cell as it was.", "In our tests the cohesive energies of 22 transition metals missed by 0.4 eV per atom on average, and a compound carries its elements' errors in proportion.", "In our tests the cohesive energies of Th to Cm missed by up to 1 eV per atom.", "The states at the Fermi level are averaged over about 0.1 eV.", "A label such as Pa1 counts that element's sites, in the structure's order.", "Our list of phases has no other structure of this formula, so none was compared.", "Few compounds of Pa have been made, so a missing competing phase is likelier than usual.", "Protactinium has no stable isotope, so this crystal is radioactive.", "DFT can miss strong correlation in the 5f bands of protactinium, so the real states at the Fermi level may be quite different."], "structure": {"cell": {"a": 3.957, "b": 3.957, "c": 22.921}, "sites": [["Pa", "2a", 0, 0, 0], ["Pa", "4j", 0.5, 0, 0.3507], ["Ni", "4i", 0, 0, 0.2492], ["Ni", "4j", 0.5, 0, 0.098], ["Si", "4i", 0, 0, 0.4486], ["Si", "4j", 0.5, 0, 0.1974]], "relaxed_in": "r²SCAN", "before_relaxation": {"source": "a calculated one from the Alexandria database", "space_group": "Immm", "cell": {"a": 3.951, "b": 3.987, "c": 23.119}, "sites": [["Pa", "2a", 0, 0, 0], ["Pa", "4j", 0.5, 0, 0.3511], ["Ni", "4i", 0, 0, 0.2497], ["Ni", "4j", 0.5, 0, 0.0977], ["Si", "4i", 0, 0, 0.449], ["Si", "4j", 0.5, 0, 0.197]]}}, "values": {"formation_energy_eV_per_atom": -0.763, "energy_above_hull_meV_per_atom": 0, "cohesive_energy_eV_per_atom": 5.89, "band_gap_eV": 0.0, "states_at_fermi_level_per_eV_per_atom": 0.76, "unenhanced_sommerfeld_coefficient_mJ_per_K2_per_mol_of_atoms": 1.78, "density_g_per_cm3": 9.63, "volume_Å3_per_atom": 16.31, "magnetic_order": "none", "formation_energy_with_spin_orbit_eV_per_atom": -0.791, "band_gap_with_spin_orbit_eV": 0.0, "states_at_fermi_level_with_spin_orbit_per_eV_per_atom": 0.74, "dimensions_of_bonding": 3, "is_polar": false, "nearest_neighbours_Å": {"Ni–Si": 2.25, "Pa–Ni": 2.99, "Pa–Si": 2.99}, "neighbours": {"Pa1": "4 Ni at 2.99 Å and 8 Si at 3.04 Å", "Pa2": "6 Si (2 at 2.99 and 4 at 3.01 Å) and 8 Ni (6 at 3.03 and 2 at 3.05 Å) [1 more Si at 3.51 Å]", "Ni1": "4 Si (2 at 2.31 and 2 at 2.33 Å), 4 Ni at 2.80 Å and 4 Pa (2 at 3.03 and 2 at 3.05 Å)", "Ni2": "3 Si (2 at 2.25 and 1 at 2.28 Å) and 6 Pa (2 at 2.99 and 4 at 3.03 Å)", "Si1": "2 Ni at 2.25 Å, 1 Si at 2.36 Å and 6 Pa (2 at 2.99 and 4 at 3.04 Å)", "Si2": "5 Ni (1 at 2.28, 2 at 2.31 and 2 at 2.33 Å) and 4 Pa at 3.01 Å [1 more Pa at 3.51 Å]"}, "shortest_distances_of_other_pairs_Å": {"Pa–Pa": 3.95}, "lowest_mixture_of_other_formulas": [{"formula": "PaNiSi", "space_group": "I4_1md", "share_of_atoms": 0.545, "formation_energy_eV_per_atom": -0.719, "structure_is_by_analogy": true}, {"formula": "PaNi2Si2", "space_group": "I4/mmm", "share_of_atoms": 0.455, "formation_energy_eV_per_atom": -0.791, "structure_is_by_analogy": true}], "energy_above_that_mixture_meV_per_atom": -11}, "notes_on_the_results": {"notes": ["The formation energy is relative to tetragonal Pa, ferromagnetic fcc Ni and diamond Si.", "The relaxed crystal is itself among the listed phases, one from Alexandria.", "No lower state came from starting with parallel or opposed spins."]}, "run_times": {"relaxation_and_ground_state": ["The learned potential PET-OMat, first guess at the structure, which DFT may not use (11 atoms): 16 s on 4 vCPUs (AMD EPYC).", "r²SCAN single point, 8 runs (11 atoms): from 11 s (49 k-points, spin-polarised) to 39 s (243 k-points, spin-polarised, light settings) on 4 vCPUs, summing to 3.3 min.", "r²SCAN single point, 4 runs (22 atoms, 100 k-points, spin-polarised, light settings): 25 to 41 s each on 16 vCPUs (Intel Xeon), summing to 2.2 min.", "r²SCAN relaxation (11 atoms, 200 k-points, 6 steps): 34 s on 4 vCPUs (Intel Xeon 6975P-C).", "r²SCAN single point with band energies (11 atoms, 240 k-points, bands at 206 k-points): 52 s on 4 vCPUs (Intel Xeon 6975P-C).", "r²SCAN single point with density of states (11 atoms, 144 k-points, 1,152-point k-mesh for the density of states): 63 s on 4 vCPUs (Intel Xeon Platinum 8175M).", "r²SCAN+SOC single point with density of states (11 atoms, 144 k-points, 1,152-point k-mesh for the density of states): 50 s on 16 vCPUs (Intel Xeon).", "Together these used 73 vCPU-minutes."]}}